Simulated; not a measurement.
{"material": "amorphous Al₅₃B₃₉Li₈ oxide", "family": "silicate glasses and oxynitrides", "design": {"base": "Al", "second": "B", "second_percent": 39, "third": "Li", "third_percent": 8, "fourth": null, "fourth_percent": 0, "nitrogen": 0}, "nominal_atomic_percent": {"Al": 21.9, "B": 16.12, "Li": 3.31, "O": 58.68}, "method": "One cell of this glass, which learned potentials quenched from the melt and DFT then relaxed. One cell's values scatter about the glass's. Springs kept the hot anions from pairing. So fast a quench leaves more disorder than a real glass has, and the composition may really crystallise or unmix. VASP then calculated the cells in r²SCAN+rVV10 at one k-point, without spin. A cell counts as relaxed if no force is over 0.15 eV/Å. A learned potential proposes how the ions follow a strain or a field, and directions in which it slides are pinned. That can leave one cell's modulus a fifth too high. The moduli are Voigt's averages, an upper bound. Neighbours are counted within 1.32 times the cation's usual distance to its three nearest anions, and their means are over the cations. The mean bond length averages each kind of bond's median. The formation energy is from the elements' crystals and molecules, whose runs had their own cutoff and k-meshes, with no correction. The electrons' responses are plain r²SCAN's. The spectrum is of independent electrons on a finer mesh, with the empty bands raised by HSE06's shift. Tauc's line is fitted where α is 30,000 to 200,000 per cm, and no gap is given where it ends well below the cells' lowest transitions. The index is at 633 nm, from ε∞ in a finite field, with that spectrum's dispersion.", "check_against_measurements": {"summary": "Against measurements on dense films and bulk glasses of oxides and oxynitrides, this method's mean error, and its root-mean-square error in a change, were: density 1% low and 5% (45 cases); Young's modulus 18% low and 21% (29 cases); index 1% high and 3% (34 cases); dielectric constant κ 3% low and 37% (76 cases); Tauc gap 13% low and 23% (31 cases, and 1 with no value). Over amorphous materials of all sorts, they were 1% high and 2% for 50 bond lengths, and 1% high and 13% for 53 coordination numbers. No formation energy or thermal conductivity was compared.", "properties": {"density": {"bar": "met", "least_change_taken_as_resolved": "12%"}, "Young's modulus": {"bar": "missed, with an error in a change of 21% (23% among films), against a bar of 11% and 64% for predicting no change", "least_change_taken_as_resolved": "26%"}, "refractive index": {"bar": "missed, with an error in a change of 4.1% among films, against a bar of 3.5% and 19% for predicting no change", "least_change_taken_as_resolved": "7%"}, "dielectric constant κ": {"bar": "missed, with an error in a change of 37% (45% among films), against a bar of 15% and 90% for predicting no change", "least_change_taken_as_resolved": "57%"}, "Tauc gap": {"bar": "missed, with an error in a change of 23%, against a bar of 9% and 39% for predicting no change", "least_change_taken_as_resolved": "26%"}, "mean bond length": {"bar": "missed, with an error in a change of 2.7% among films, against a bar of 2% and 22% for predicting no change", "least_change_taken_as_resolved": "4%"}, "mean coordination number": {"bar": "missed, with an error in a change of 13% (15% among films), against a bar of 10% and 69% for predicting no change", "least_change_taken_as_resolved": "17%"}}}, "atoms_in_the_cell": {"Al": 22, "B": 16, "Li": 4, "O": 59}, "density_g_per_cm3": 2.572, "youngs_modulus_gpa": 105.772, "mean_coordination": 4.048, "mean_bond_length_angstrom": 1.699, "formation_energy_ev_per_atom": -2.905, "bulk_modulus_gpa": 67.754, "shear_modulus_gpa": 42.656, "failures": [], "structure_from_the_learned_potential": {"cubic_cell_side_angstrom": 10.405, "positions_angstrom": {"Al": [[5.593, 6.852, 1.956], [3.855, 6.16, 8.232], [1.974, 0.084, 7.109], [8.027, 5.706, 3.626], [5.783, 8.762, 8.903], [8.617, 7.124, 8.828], [2.721, 2.725, 1.594], [6.223, 9.693, 1.526], [3.782, 3.137, 8.885], [9.742, 9.666, 5.18], [4.327, 4.74, 0.678], [7.766, 3.127, 6.757], [8.943, 0.425, 2.755], [8.744, 1.681, 10.2], [5.462, 1.424, 0.041], [2.217, 6.017, 2.001], [7.582, 10.259, 8.005], [5.113, 1.24, 7.284], [7.286, 0.815, 5.411], [3.734, 8.612, 3.424], [9.863, 1.125, 7.378], [8.711, 7.964, 1.443]], "B": [[0.869, 5.233, 4.496], [6.915, 6.07, 0.151], [1.08, 2.366, 9.14], [7.073, 5.588, 6.122], [5.494, 6.726, 4.68], [1.914, 8.022, 8.648], [10.153, 6.87, 6.285], [4.186, 0.314, 5.261], [0.43, 2.02, 1.067], [0.862, 8.948, 2.657], [4.093, 4.111, 6.245], [0.055, 3.07, 3.336], [8.185, 2.795, 3.717], [0.525, 7.72, 0.32], [6.137, 1.918, 2.633], [4.278, 3.119, 3.807]], "Li": [[0.931, 10.202, 0.118], [10.111, 4.605, 6.981], [2.823, 6.382, 5.328], [1.659, 5.216, 9.867]], "O": [[9.527, 7.518, 10.288], [4.286, 2.846, 0.561], [6.878, 1.696, 7.275], [3.639, 5.318, 6.685], [3.172, 2.593, 3.271], [9.564, 2.074, 3.666], [0.577, 5.816, 5.74], [6.245, 6.336, 3.549], [5.522, 2.972, 3.215], [7.486, 1.794, 2.806], [7.095, 2.032, 10.304], [5.826, 9.984, 7.642], [10.03, 8.035, 5.668], [4.325, 3.079, 7.12], [0.13, 9.799, 3.466], [8.223, 10.216, 4.269], [8.898, 6.859, 2.735], [6.973, 7.347, 0.836], [7.667, 2.543, 5.055], [4.141, 4.81, 9.325], [3.595, 10.075, 4.288], [9.704, 1.12, 1.229], [5.49, 0.775, 5.304], [4.875, 7.369, 8.839], [4.279, 7.327, 4.525], [2.278, 8.907, 7.682], [8.232, 4.051, 3.178], [4.491, 1.513, 8.942], [0.521, 0.287, 6.149], [2.2, 6.691, 8.559], [6.003, 6.465, 5.909], [5.152, 8.578, 2.344], [8.967, 0.564, 8.885], [6.933, 4.609, 7.036], [5.724, 9.924, 10.272], [3.955, 6.3, 1.711], [1.236, 8.529, 9.741], [6.046, 5.282, 0.888], [0.612, 3.042, 2.086], [4.247, 3.953, 4.896], [7.578, 8.536, 8.597], [0.188, 8.707, 1.459], [2.094, 8.377, 2.819], [1.142, 6.558, 0.765], [7.974, 9.593, 1.738], [7.623, 5.818, 9.48], [2.57, 4.441, 1.187], [0.334, 3.989, 4.307], [9.668, 6.544, 7.539], [1.713, 1.438, 0.857], [1.104, 1.197, 8.371], [5.534, 0.924, 1.896], [2.01, 3.309, 8.99], [10.389, 2.613, 10.04], [3.516, 0.651, 6.453], [8.197, 5.68, 5.368], [9.428, 2.833, 7.241], [1.775, 5.809, 3.692], [8.55, 0.025, 6.535]]}}, "structure_relaxed_by_dft": {"cubic_cell_side_angstrom": 10.392, "positions_angstrom": {"Al": [[5.588, 6.835, 1.966], [3.849, 6.147, 8.225], [1.961, 0.09, 7.092], [8.019, 5.711, 3.634], [5.768, 8.75, 8.879], [8.602, 7.114, 8.82], [2.715, 2.708, 1.602], [6.212, 9.671, 1.514], [3.784, 3.124, 8.884], [9.712, 9.657, 5.17], [4.321, 4.722, 0.684], [7.751, 3.129, 6.752], [8.921, 0.428, 2.749], [8.732, 1.688, 10.182], [5.451, 1.413, 0.033], [2.216, 6.0, 2.003], [7.564, 10.25, 7.99], [5.095, 1.242, 7.261], [7.263, 0.817, 5.413], [3.721, 8.61, 3.412], [9.848, 1.125, 7.359], [8.699, 7.96, 1.446]], "B": [[0.885, 5.212, 4.503], [6.912, 6.047, 0.156], [1.076, 2.366, 9.12], [7.06, 5.594, 6.134], [5.489, 6.741, 4.695], [1.903, 8.005, 8.62], [10.138, 6.867, 6.278], [4.167, 0.34, 5.224], [0.436, 2.005, 1.069], [0.849, 8.936, 2.658], [4.104, 4.104, 6.236], [0.084, 3.038, 3.352], [8.181, 2.801, 3.718], [0.522, 7.706, 0.319], [6.141, 1.928, 2.609], [4.29, 3.122, 3.794]], "Li": [[0.936, 10.189, 0.102], [10.133, 4.599, 7.021], [2.797, 6.412, 5.348], [1.649, 5.201, 9.851]], "O": [[9.509, 7.495, 10.28], [4.28, 2.833, 0.551], [6.868, 1.686, 7.26], [3.645, 5.312, 6.674], [3.181, 2.581, 3.275], [9.563, 2.055, 3.675], [0.584, 5.81, 5.74], [6.236, 6.327, 3.564], [5.527, 2.998, 3.168], [7.488, 1.8, 2.797], [7.08, 2.036, 10.289], [5.811, 9.964, 7.609], [10.011, 8.025, 5.646], [4.327, 3.068, 7.117], [0.108, 9.788, 3.46], [8.19, 10.203, 4.262], [8.887, 6.876, 2.756], [6.972, 7.328, 0.849], [7.656, 2.548, 5.052], [4.138, 4.8, 9.316], [3.589, 10.096, 4.235], [9.688, 1.113, 1.225], [5.469, 0.812, 5.289], [4.854, 7.36, 8.848], [4.272, 7.343, 4.53], [2.26, 8.891, 7.648], [8.243, 4.061, 3.183], [4.479, 1.493, 8.926], [0.515, 0.289, 6.126], [2.188, 6.67, 8.53], [6.002, 6.498, 5.929], [5.141, 8.564, 2.337], [8.955, 0.564, 8.874], [6.902, 4.602, 7.033], [5.718, 9.908, 10.249], [3.953, 6.279, 1.721], [1.228, 8.513, 9.718], [6.036, 5.266, 0.898], [0.635, 3.016, 2.097], [4.286, 3.942, 4.892], [7.563, 8.525, 8.577], [0.182, 8.696, 1.453], [2.079, 8.364, 2.828], [1.149, 6.546, 0.766], [7.959, 9.584, 1.73], [7.615, 5.799, 9.465], [2.568, 4.424, 1.192], [0.369, 3.955, 4.326], [9.654, 6.546, 7.536], [1.723, 1.422, 0.843], [1.099, 1.194, 8.351], [5.536, 0.92, 1.885], [2.009, 3.307, 8.967], [10.377, 2.61, 10.028], [3.496, 0.651, 6.428], [8.185, 5.679, 5.376], [9.415, 2.837, 7.234], [1.79, 5.791, 3.696], [8.54, 0.025, 6.526]]}}, "run_times": ["melt and quench on the learned potential PET-MAD-S 1.6 (with VASP's single points, to correct its pressure), 6 runs (97 to 102 atoms): 5,328 to 11,191 s each on 4 vCPUs (AMD EPYC).", "r²SCAN+rVV10 relaxation in VASP, 6 runs (97 to 102 atoms): 244 to 398 s each on 16 vCPUs (AMD EPYC, Intel Xeon).", "r²SCAN response to a field in VASP, 4 runs (97 to 102 atoms): 649 to 1,079 s each on 16 vCPUs (AMD EPYC).", "r²SCAN+rVV10 force constants in VASP, 4 runs (97 to 102 atoms): 306 to 561 s each on 16 vCPUs (AMD EPYC, Intel Xeon).", "r²SCAN+rVV10 elastic constants in VASP, 6 runs (97 to 102 atoms): 533 to 837 s each on 16 vCPUs (AMD EPYC, Intel Xeon).", "HSE06 levels in VASP, 4 runs (97 to 102 atoms): 81 to 112 s each on 16 vCPUs (AMD EPYC, Intel Xeon).", "r²SCAN optical spectrum in VASP, 4 runs (97 to 102 atoms): 265 to 402 s each on 16 vCPUs (AMD EPYC, Intel Xeon)."]}